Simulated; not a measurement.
{"formula": "LaPt2", "space_group": "Fd-3m", "property": "plasma frequency and Fermi velocity", "method": {"name": "r²SCAN", "program": "The DFT code and BoltzTraP2 26.3.1", "known_error": "In our tests on 28 metals, its plasma frequencies missed the measured ones by 13% in the median and were mostly too high, most of all in the magnets Fe and FeSn, at 1.7 and 2.6 times the measured."}, "notes": ["BoltzTraP2 interpolated the bands from 969 irreducible k-points. The sums over the Fermi surface are at 300 K, without spin–orbit coupling. The plasma frequency is Drude's, unscreened. All electrons are taken to have one mean free path λ, which isn't calculated. Correlations that make electrons heavier are left out."], "values": {"plasma_frequency_eV": 3.1, "rms_fermi_velocity_1e5_m_per_s": 4.97, "resistivity_times_mean_free_path_1e-16_ohm_m2": 25.6}, "structure": {"origin_choice": 2, "cell": {"a": 7.823}, "sites": [["La", "8a", 0.125, 0.125, 0.125], ["Pt", "16d", 0.5, 0.5, 0.5]], "relaxed_in": "r²SCAN", "starting_structure": "a measured one from the Crystallography Open Database"}, "ground_state": {"method": "r²SCAN", "program": "dft", "energy_above_hull_meV_per_atom": 10, "magnetic_order": "none"}, "run_times": {"this_property": ["r²SCAN single point with band energies, 3 runs (6 atoms, 7×7×7 k-mesh): from 4 s (bands at 35 k-points) to 8 s (bands at 165 k-points) on 4 vCPUs (AMD EPYC), summing to 17 s.", "r²SCAN single point with band energies, 6 runs (6 atoms, 7×7×7 k-mesh): from 5 s (bands at 320 k-points) to 14 s (bands at 969 k-points) on 16 vCPUs (AMD EPYC), summing to 43 s.", "BoltzTraP2, band interpolation and Boltzmann transport, 5 runs (6 atoms, 7 bands): from 4 s (35 irreducible k-points) to 17 s (969 irreducible k-points) on 4 vCPUs (AMD EPYC), summing to 37 s.", "Together these used 15 vCPU-minutes."]}}